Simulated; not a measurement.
{"formula": "BaBi2O6", "space_group": "Fddd", "property": "relaxed structure and formation energy", "method": {"name": "r²SCAN", "program": "dft", "known_error": "On oxides and halides in our tests, it missed measured formation enthalpies by 0.07 eV per atom and volumes by 1% on average. Its competing phases and elements may have used one too. Put on one zero, their energies agreed within 0.13 meV per atom in nine of ten, but about one magnetic run in fifty ended in another state."}, "notes": ["A learned potential took the relaxation's first steps, and DFT finished it. No distortion of lower symmetry was looked for, except any that an order of spins or orbitals brings, so the crystal may be unstable against one.", "The values with spin–orbit coupling rest on a further run, with no atom moved. All the others leave it out. In our tests on four compounds of Pb, formation energies lay 0.12 eV per atom below measured enthalpies on average without the coupling, and 0.03 below with it.", "The hull is built from a list of measured and predicted phases of these elements, in the same method. Most of those were relaxed by a learned potential and then loosely by DFT, which in a few left the potential's cell as it was.", "Without spin–orbit coupling, which lowers free atoms of Tl, Pb, Bi and Po, the cohesive energy is too high.", "A label such as O1 counts that element's sites, in the structure's order.", "The formation energy is relative to bcc Ba, rhombohedral Bi and O₂ molecules.", "The gap in r²SCAN is typically 20 to 30% too narrow, by our tests."], "caution": "Some of these results are doubtful; see the notes after them.", "values": {"formation_energy_eV_per_atom": -1.473, "energy_above_hull_meV_per_atom": 24, "cohesive_energy_eV_per_atom": 4.1, "band_gap_eV": 1.61, "gap_is_direct": true, "least_direct_gap_eV": 1.61, "density_g_per_cm3": 6.92, "volume_Å3_per_atom": 17.36, "magnetic_order": "none", "formation_energy_with_spin_orbit_eV_per_atom": -1.372, "band_gap_with_spin_orbit_eV": 1.64, "least_direct_gap_with_spin_orbit_eV": 1.64, "dimensions_of_bonding": 3, "is_polar": false, "nearest_neighbours_Å": {"Bi–O": 2.11, "Ba–O": 2.64}, "neighbours": {"Ba": "6 O (2 at 2.64 and 4 at 2.76 Å) [BaO₆ octahedron, angles 84 to 96°]", "Bi": "6 O (2 at 2.11, 2 at 2.12 and 2 at 2.13 Å) [BiO₆ octahedron, angles 79 to 105°]", "O1": "2 Bi at 2.11 Å (101° apart) and 1 Ba at 2.64 Å", "O2": "2 Bi at 2.12 and 2.13 Å (100° apart) and 1 Ba at 2.76 Å"}, "shortest_distances_of_other_pairs_Å": {"Bi–Bi": 3.24}, "lowest_mixture_of_other_formulas": [{"formula": "Ba2Bi2O7", "space_group": "Imma", "share_of_atoms": 0.611, "formation_energy_eV_per_atom": -1.831, "structure_is_by_analogy": true}, {"formula": "BiO2", "space_group": "C2/c", "share_of_atoms": 0.333, "formation_energy_eV_per_atom": -1.1, "structure_is_from": "the Materials Project"}, {"formula": "O2", "space_group": "C2/m", "share_of_atoms": 0.056, "formation_energy_eV_per_atom": -0.028, "structure_is_from": "the Materials Project"}], "energy_above_that_mixture_meV_per_atom": 14}, "measured": ["Measured on BaBi2O6 (PbSb2O6 type, P-31m): band gap 1.93 eV.", "Measured on Ba(BiO3)2 (P-31m): band gap 2.6 eV (powder, 295 K, diffuse reflectance).", "Measured on BaBi2O6 (P-31m): optical gap 2.6 eV (diffuse reflectance)."], "structure": {"origin_choice": 2, "cell": {"a": 7.96, "b": 8.138, "c": 19.291}, "sites": [["Ba", "8a", 0.125, 0.125, 0.125], ["Bi", "16g", 0.125, 0.125, 0.5403], ["O", "16e", 0.4572, 0.125, 0.125], ["O", "32h", 0.087, 0.3695, 0.027]], "relaxed_in": "r²SCAN", "before_relaxation": {"source": "a guess, made by putting other elements into another crystal's structure, and relaxing or resizing it with learned potentials", "space_group": "Fddd", "origin_choice": 2, "cell": {"a": 7.965, "b": 8.082, "c": 19.335}, "sites": [["Ba", "8a", 0.125, 0.125, 0.125], ["Bi", "16g", 0.125, 0.125, 0.5405], ["O", "16e", 0.4573, 0.125, 0.125], ["O", "32h", 0.0864, 0.368, 0.0266]]}}, "notes_on_the_results": {"notes": ["In a separate calculation of its elastic constants at 0 K, a strain lowered the structure's energy, so it came out mechanically unstable. These values are for it undistorted.", "The crystal lies 24 meV per atom above another structure of this formula, one built by analogy with a form of SrBi₂O₆, in space group P-31m. That structure has a formation energy of −1.497 eV per atom and 17.5 Å³ per atom, and is listed with 9 atoms in its primitive cell. On its own mesh of k-points, that structure's gap is 1.9 eV in r²SCAN.", "The relaxed crystal is itself among the listed phases, one built by analogy with a form of BaAs₂O₆.", "No moments survive from a start with parallel spins.", "The band gap is direct, at Γ."]}, "run_times": {"relaxation_and_ground_state": ["The learned potential PET-MAD, first guess at the structure, which DFT may not use (18 atoms): 13 s on 4 vCPUs (AMD EPYC).", "r²SCAN single point, 3 runs (18 atoms): from 12 s (25 k-points) to 20 s (147 k-points) on 4 vCPUs (AMD EPYC), summing to 49 s.", "r²SCAN relaxation (18 atoms, 32 k-points, 6 steps): 19 s on 4 vCPUs (AMD EPYC).", "r²SCAN single point with band energies (18 atoms, 32 k-points, bands at 63 k-points): 12 s on 16 vCPUs (AMD EPYC).", "r²SCAN single point with band energies (18 atoms, 32 k-points, bands at 4 k-points): 9 s on 4 vCPUs (AMD EPYC).", "r²SCAN+SOC single point with band energies (18 atoms, 25 k-points, bands at 11 k-points): 11 s on 16 vCPUs (AMD EPYC).", "Together these used 12 vCPU-minutes."]}}